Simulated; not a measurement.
{"property": "capture of carriers at a defect's level", "host": "diamond", "formula": "C", "space_group": "Fd-3m", "defect": "As on a site of C next to an interstitial C", "symbol": "As_C–C_i", "level": "(+2/+1)", "series": ["Capture at the levels of As_C–C_i in diamond", "Capture at the (+2/+1) level of As_C in diamond, alone and with a neighbouring defect", "Capture at the (+2/+1) level of C_i in diamond, alone and with a neighbouring defect"], "method": "Every value is calculated by DFT, and not measured, in our plane-wave PAW DFT code. Each is under its method's name: the screened hybrid HSE06; DD-r²SCAN, which is r²SCAN with a share of 1/ε∞ = 0.173 of unscreened exact exchange; the middle-range hybrid HISS; or plain r²SCAN, whose gap is too narrow. The cell has 216 sites, on r²SCAN's lattice, with a shifted 2×2×2 k-mesh and smooth cutoffs centred on 390 eV (HSE06, DD-r²SCAN, HISS and r²SCAN). Each charge's start came from a search of many sites, shapes and spins in r²SCAN and HSE06, on an earlier build, or from further HSE06 relaxations that bettered it. HSE06 relaxed those starts. To find two states that a downhill path joins, one charge's structure is then given the other charge and relaxed. Each method relaxed both states at those spins, and followed each along the line through the minima, with closed shells kept unpolarised. Lower electronic states were searched for at both minima's structures, and not at the other points. The points take a looser SCF tolerance than the default, which moved a test's energy by under 0.2 meV. Where the carrier leaves its orbital on the defect, the difference of the two curves is extended as a straight line. Levels have Kumagai and Oba's correction (Phys. Rev. B 89, 195205), and count from that method's own band edges. Cross-sections follow Alkauskas, Yan and Van de Walle (Phys. Rev. B 90, 075202), on each method's anharmonic curves. All take HSE06's electron–phonon coupling with the bands within 26 meV of the edge, uncorrected for the cell's charge, and a point charge's Sommerfeld factor at HSE06's harmonic mean mass. That analysis is by our own code. There is no spin–orbit coupling, dispersion term, vibrational entropy or narrowing of the gap by vibrations.", "lab_check": {"result": "This kind missed most of the marks that were set before it was compared with measurements. Only its levels passed. The figures are HSE06's, mostly for Si, Ge and GaN, and no gate oxide or silicon nitride was checked.", "levels": "Passed in HSE06 and DD-r²SCAN, and missed in the other two. 55 of 57 were found, and missed by 0.13 eV on average (10% of the gap), and by up to 0.67. DD-r²SCAN's missed by 0.13, HISS's by 0.18 and r²SCAN's by 0.28. Differences within a host missed by 0.14 eV, which is 90% of their mean size, though those over 0.2 eV had the right sign in 93% of pairs. The only three in oxides (Ga₂O₃ and ZnO) were all about 0.4 eV too shallow (34 to 71% of their depth). HSE06's gaps of GaN and AlN are 8% too narrow, and the other hybrids' 5 to 16% too wide. Oxides' gaps may be further off.", "relaxation_energies": "Missed. 20 were too large by 0.17 eV on average (53% of the measured mean), as an offset and not a factor, and the other hybrids' were larger still. In GaN about 0.07 eV of that comes from how the measured ones are defined. Changes within a host were good to 28%, and those over 0.1 eV had the right sign in 96% of pairs. Ten phonon energies were 37% too low, largely as they leave out the ions beyond the cell.", "light": "Missed. All 16 energies were too low, by 0.45 eV on average (17%; DD-r²SCAN's missed by 12% and HISS's by 11%) and by up to 1.3 in ZnO, though changes over 0.2 eV within a host all had the right sign. Ten widths in GaN were within 11% on average, but their order was unreliable.", "cross_sections": "Missed badly. 30 of 44 got a value. The 16 that release under three times their relaxation energy were off by a median factor of 10, and by up to 10⁵. The other 14 were off by a median factor of about 6,000, and by up to 10¹⁰ or more, nearly all too low, as were all 7 at attractive centres.", "barriers": "Missed. The cross-sections' own had a value for only 11, which missed by 0.02 eV on average, or as much as their size. Of the 16 classical barriers on the curves, 8 were under 0.1 eV, and the rest were 0.12 to 2.3 eV. So a high barrier or a small cross-section here doesn't show that the real capture is slow."}, "known_error": "A random sample, of 69 levels of 25 defects, was repeated in HSE06 in a cell about twice as large, at one k-point. In gaps over 2 eV the levels moved by 0.3% of the gap on average, the relaxation energies by 1.5% of their mean and the barriers by 5% of theirs. In narrower gaps those were 1.3%, 7% and 27%, the last mostly in a few cases. Cross-sections typically moved under twofold, but at worst by over 10⁵ (in Ge). By the later, fuller set of those repeats, about one in nine distances between the minima, and one in seven Huang–Rhys factors, moved by 10% or more. Searching 26 crossings in all coordinates changed their barriers by about 20% of their mean, and lowered 5 by over 0.1 eV. In a small cell, VASP's HSE06 repeated 172 sums of the two relaxation energies to 0.3% of their mean in the wider gaps, and to 0.5% in the narrower. In one more it ended in another electronic state, and was 55% higher. A barrier that rests on an extended curve is rough. Searching 61 defects again, with three times the random moves, found a lower state at 7 of their 183 stable charges (4%).", "definitions": "Q is the mass-weighted distance along the straight line from the higher charge's minimum (x = 0) to the lower's (x = 1). A charge's relaxation energy is its energy at the other's structure above its own minimum. Its phonon energy is from the cell's curvature along Q about that minimum, and its Huang–Rhys factor counts the phonons in its relaxation. A barrier on the curves is the least classical energy at which the two states meet, with the carrier at its band's edge. Tunnelling or a crossing off the line can make a real activation energy far lower, and a repulsive centre's field adds to it. Marcus's is (released − λ)²/4λ, for the mean relaxation energy λ, where the two are within twofold. A capture is inverted if it releases more than the final charge's relaxation energy. Light's energies are vertical ones, between the level and that band's edge. They're given where they lie in the gap and both charges keep the carrier on the defect, and don't show that it glows. A width is at half height, for a Gaussian. It takes one vibration along the line for all those in the cell, and so is narrower than they would give wherever soft and stiff ones both take part. A cross-section is for direct capture by many phonons alone, into one final structure, and is the coefficient over √(3kT/m), with the density-of-states mass. It leaves out capture through excited or hydrogen-like states, other vibrations, Auger capture and light, so a real one can be far larger. The carrier is taken to be in its band, though many oxides trap holes by themselves. A host's atom between the sites, with an empty site beside it, has sometimes just swung aside by about 1 Å, with its bonds whole. A small v is a vacancy.", "notes_with_values_in_HSE06_unless_they_name_another_method": ["Some of these results are doubtful; see the notes after them."], "band_gap_eV": {"HSE06": 5.29, "DD-r²SCAN": 5.59, "HISS": 6.02, "r²SCAN": 4.36}, "level_above_valence_band_eV": {"HSE06": 0.06, "DD-r²SCAN": 0.07, "HISS": 0.23, "r²SCAN": -0.39}, "distance_between_the_minima_u½Å": {"HSE06": 0.39, "DD-r²SCAN": 0.39, "HISS": 0.39, "r²SCAN": 0.37}, "longest_move_of_an_atom_Å": {"HSE06": 0.03, "DD-r²SCAN": 0.03, "HISS": 0.03, "r²SCAN": 0.03}, "states": [{"charge": 2, "net_spin_μB": 1, "structure_in_HSE06": "One As lies on a 4-fold site of C, with 4 C at 1.78 to 1.82 Å. One C lies 0.66 Å from a 4-fold site of C, with 3 C at 1.30 to 1.40 Å. Those two atoms are 2.61 Å apart. Of the host's other atoms, these have drawn apart: C–C from 1.54 to 2.30 Å and C–C from 1.54 to 2.15 Å.", "relaxation_energy_eV": {"HSE06": 0.12, "DD-r²SCAN": 0.13, "HISS": 0.13, "r²SCAN": 0.12}, "phonon_energy_meV": {"HSE06": 83, "DD-r²SCAN": 84, "HISS": 83, "r²SCAN": 84}, "Huang_Rhys_factor": {"HSE06": 1.5, "DD-r²SCAN": 1.5, "HISS": 1.5, "r²SCAN": 1.4}}, {"charge": 1, "net_spin_μB": 0, "structure_in_HSE06": "One As lies on a 4-fold site of C, with 4 C at 1.78 to 1.81 Å. One C lies 0.67 Å from a 4-fold site of C, with 3 C at 1.31 to 1.39 Å. Those two atoms are 2.58 Å apart. Of the host's other atoms, these have drawn apart: C–C from 1.54 to 2.31 Å and C–C from 1.54 to 2.17 Å.", "relaxation_energy_eV": {"HSE06": 0.13, "DD-r²SCAN": 0.13, "HISS": 0.14, "r²SCAN": 0.12}, "phonon_energy_meV": {"HSE06": 85, "DD-r²SCAN": 87, "HISS": 86, "r²SCAN": 87}, "Huang_Rhys_factor": {"HSE06": 1.5, "DD-r²SCAN": 1.6, "HISS": 1.6, "r²SCAN": 1.4}}], "electron_capture": {"reaction": "As_C–C_i(+2) + e⁻ → As_C–C_i(+1)", "centre": "attractive", "energy_released_eV": {"HSE06": 5.23, "DD-r²SCAN": 5.52, "HISS": 5.79, "r²SCAN": 4.75}, "barrier_on_the_curves_eV": {"HSE06": "over 2.5", "DD-r²SCAN": "over 2.5", "HISS": "over 2.5", "r²SCAN": "over 2.5"}, "Marcus's_barrier_eV": {"HSE06": "over 2.5", "DD-r²SCAN": "over 2.5", "HISS": "over 2.5", "r²SCAN": "over 2.5"}, "emitted_light_eV": {"HSE06": 5.1, "DD-r²SCAN": 5.38, "HISS": 5.66}, "its_width_at_0_K_eV": {"HSE06": 0.25, "DD-r²SCAN": 0.26, "HISS": 0.26}, "absorbed_light_that_frees_the_carrier_eV": {"HISS": 5.92}, "doubts_on_the_cross_section": "In HSE06 the capture releases over three times its relaxation energy, where one vibration gives far too little, and other routes usually take over. An attractive centre often captures much faster through its hydrogen-like states.", "direct_multiphonon_cross_section_at_300_K_cm²": {"HSE06": "under 1e-24", "DD-r²SCAN": "under 1e-24", "HISS": "under 1e-24", "r²SCAN": "under 1e-24"}, "in_HSE06": {"coupling_eV_per_u½Å": 0.025, "coupling_taken_at": "As_C–C_i(+1)", "Sommerfeld_factor_at_300_K": 34.0}}, "hole_capture": {"reaction": "As_C–C_i(+1) + h⁺ → As_C–C_i(+2)", "centre": "repulsive", "energy_released_eV": {"HSE06": 0.06, "DD-r²SCAN": 0.07, "HISS": 0.23, "r²SCAN": -0.39}, "barrier_on_the_curves_eV": {"HSE06": 0.01, "DD-r²SCAN": 0.01, "HISS": 0.02}, "Marcus's_barrier_eV": {"HSE06": 0.01, "DD-r²SCAN": 0.01, "HISS": 0.02, "r²SCAN": 0.55}, "emitted_light_eV": {"HISS": 0.1}, "absorbed_light_that_frees_the_carrier_eV": {"HSE06": 0.19, "DD-r²SCAN": 0.2, "HISS": 0.36}, "direct_multiphonon_cross_section_at_300_K_cm²": {"HSE06": 1e-19, "DD-r²SCAN": 1e-19, "HISS": 1.6e-19, "r²SCAN": "under 1e-24"}, "its_range_among_the_hybrids_in_decades": 0.2, "in_HSE06": {"coupling_eV_per_u½Å": 0.02, "coupling_taken_at": "As_C–C_i(+2)", "Sommerfeld_factor_at_300_K": 0.00097, "coefficient_at_300_K_cm³_per_s": 1.5e-12, "cross_section_cm²": {"150 K": 1.3e-20, "450 K": 2.4e-19}, "its_activation_energy_near_300_K_eV": 0.06}}, "agreement_between_methods": {"the_level_lies": {"in the gap's lower half": "HSE06, DD-r²SCAN and HISS", "outside the gap": "r²SCAN"}, "the_lower_barrier_on_the_curves_is": {"the hole's": "HSE06, DD-r²SCAN, HISS and r²SCAN"}, "the_electron's_capture_is": {"inverted": "HSE06, DD-r²SCAN, HISS and r²SCAN"}, "the_hole's_capture_is": {"not inverted": "HSE06, DD-r²SCAN and r²SCAN", "inverted": "HISS"}, "range_of_λ_among_the_hybrids_as_percent_of_its_mean": 4}, "atoms_in_HSE06": {"orbital_that_takes_the_carrier": "By Löwdin's projections at x = 0.5 and one k-point, which can make like atoms differ, it has 62% on C1 (mostly p), and 3% on the half of the atoms that is furthest from the defect.", "bonds_and_near_distances_that_change_most_Å_from_+2_to_+1": ["C8–C3 1.542 → 1.511", "C9–C3 1.542 → 1.511", "C3–C1 1.357 → 1.377", "C11–C4 1.483 → 1.469", "C4–As1 1.821 → 1.807", "C10–C4 1.483 → 1.469"], "columns": "atom | place at x = 0, in Å from the defect's middle | move to x = 1, in Å | moments at x = 0 and 1, in μB", "nearest_atoms": ["As1 | 0.89 -0.33 0.89 | -0.01 0.01 -0.01 | 0.06 0.05", "C1 | -0.89 0.33 -0.89 | 0.01 0.01 0.01 | 0.05 -0.42", "C2 | -0.71 -0.95 -0.71 | -0.01 0.00 -0.01 | 0.42 0.36", "C3 | -1.80 0.76 -1.80 | 0.00 0.03 0.00 | 0.02 -0.03", "C4 | -0.01 0.96 -0.01 | 0.01 0.02 0.01 | 0.07 0.03", "C5 | 1.98 -1.36 -0.07 | 0.00 0.00 0.00 | 0.01 0.01", "C6 | -0.07 -1.36 1.98 | 0.00 0.00 0.00 | 0.01 0.01", "C7 | 1.95 0.68 1.95 | 0.00 -0.01 0.00 | 0.03 0.02", "C8 | -2.66 1.56 -0.81 | 0.00 0.00 -0.03 | 0.00 -0.03", "C9 | -0.81 1.56 -2.66 | -0.03 0.00 0.00 | 0.00 -0.03", "C10 | -0.87 1.61 1.01 | 0.01 0.00 0.00 | 0.01 -0.02", "C11 | 1.01 1.61 -0.87 | 0.00 0.00 0.01 | 0.01 -0.02"]}, "curves_in_HSE06": {"columns": "x | Q in u½Å | the cell's energy in eV above its own minimum, of As_C–C_i(+2) | of As_C–C_i(+1). Brackets mark a point that the curve leaves out, as one charge's electrons are changing their state there or before it, and a dash one that wasn't obtained.", "points": ["-4.66 | -1.81 | 2.597 | 3.985", "-3.41 | -1.32 | 1.397 | 2.446", "-2.22 | -0.86 | 0.597 | 1.321", "-1.06 | -0.41 | 0.139 | 0.550", "0.00 | 0.00 | 0.000 | 0.131", "0.25 | 0.10 | 0.008 | 0.074", "0.50 | 0.19 | 0.031 | 0.033", "0.75 | 0.29 | 0.070 | 0.008", "1.00 | 0.39 | 0.124 | 0.000", "2.03 | 0.79 | 0.516 | 0.142", "3.12 | 1.21 | 1.225 | 0.604", "4.21 | 1.63 | 2.253 | 1.405", "5.34 | 2.08 | 3.666 | 2.605"]}, "host_crystal": {"primitive_cell_Å": ["0.0000 1.7799 -1.7799", "-1.7799 -1.7799 0.0000", "0.0000 1.7799 1.7799"], "supercell_matrix": [[-3, 0, 3], [-3, 0, -3], [-3, -6, -3]], "nearest_image_Å": 10.7, "means_over_directions_in_r²SCAN": {"optical_permittivity": 5.78, "static_permittivity": 5.78}, "masses_of_one_band_and_valley_in_HSE06": {"electron": {"density_of_states": 0.48, "harmonic_mean": 0.37}, "hole": {"density_of_states": 0.61, "harmonic_mean": 0.33}}}, "notes_on_the_results": {"notes_with_values_in_HSE06_unless_they_name_another_method": ["In the search for starts As_C–C_i(+1) had another spin within 0.1 eV, so its spin is undecided.", "As_C–C_i(+1) has opposed moments, and may be a broken-symmetry stand-in for its true spin state.", "In r²SCAN the level lies outside the gap, so one of the two charges would give up its carrier to a band."]}, "run_times": ["HSE06 relaxation and search for lower electronic states in our DFT code, 3 runs (217 atoms): 27 to 29 s each on one H100.", "HSE06 in our DFT code: both charges' relaxations, the points of both curves, and the searches for lower electronic states (217 atoms): 220 s on one H100.", "HSE06 relaxation of the perfect supercell, and band edges in the primitive cell, in our DFT code (216 atoms): 9 s on one H200.", "HSE06 electron–phonon couplings with the band edges in our DFT code (217 atoms): 139 s on one H100.", "DD-r²SCAN in our DFT code: both charges' relaxations, the points of both curves, and the searches for lower electronic states (217 atoms): 255 s on one H100.", "DD-r²SCAN relaxation of the perfect supercell, and band edges in the primitive cell, in our DFT code (216 atoms): 15 s on one H200.", "HISS in our DFT code: both charges' relaxations, the points of both curves, and the searches for lower electronic states (217 atoms): 288 s on one H100.", "HISS relaxation of the perfect supercell, and band edges in the primitive cell, in our DFT code (216 atoms): 27 s on one H200.", "r²SCAN in our DFT code: both charges' relaxations, the points of both curves, and the searches for lower electronic states (217 atoms): 1,249 s on 32 vCPUs (Intel Xeon 6975P-C).", "r²SCAN relaxation of the perfect supercell, and band edges in the primitive cell, in our DFT code (216 atoms): 27 s on 32 vCPUs (Intel Xeon)."]}